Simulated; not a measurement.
{"film": "TaN", "face": "ε-TaN(10-11)", "precursor": "TaH3Cp2", "co_reactants": ["(CH3)2NNH2"], "abbreviations": {"CpH": "cyclopentadiene, C5H6", "Cp": "cyclopentadienyl, C5H5"}, "about": "A calculated cycle of thermal atomic layer deposition (ALD), in growth on one face of the film itself, so it says nothing of nucleation on another material. Its values are calculated, and use a measurement only where they say so. The precursor and the process may never have been tried, and volatility wasn't calculated. * marks an adsorbed species, (g) a gas and (s) a solid. Formulas show which atoms are joined, and no multiple bonds.", "caveat": "In rev-vdW-DF2's tests of this slab with Cl, CO and an adatom, a finer k-mesh than the energies' moved an energy of adsorption by up to 0.02 eV (0.7%), a wider cell (where the site was the same) by 0.006 eV (0.3%), and more held layers by 0.03 eV (1.1%), where the percentages are of those energies' mean size. Vibrations are taken on a rigid slab, so by the reduced mass the stretch of a bond to one of its N, other than H's, can be a quarter or more too low. The film is taken to be this form of the crystal, though it may grow in another, or be amorphous.", "series": ["Thermal ALD on ε-TaN(10-11) with (CH3)2NNH2, in which the metal's precursor changes", "Thermal ALD on ε-TaN(10-11) from TaH3Cp2, in which the co-reactant changes", "Thermal ALD from TaH3Cp2 and (CH3)2NNH2, in which the film or its face changes"], "conditions": "TaH3Cp2 at 10 Pa for 2 s, then (CH3)2NNH2 at 100 Pa for 10 s, each followed by 5 s in vacuum.", "method": {"slab": "The slab was cut from the crystal at rev-vdW-DF2's lattice (a = 5.210, c = 2.913 Å), and is 9.2 Å thick, with its lowest 58% of atoms held and N outermost. In rev-vdW-DF2 it had the lowest surface energy of 12 endings with the film's own formula, of 4 low-index faces that aren't polar, each in its smallest cell.", "dft": "Plane-wave PAW DFT in our DFT code. Each adsorbed fragment and each step was calculated alone on a slab about 11 to 14 Å wide. Learned potentials proposed poses and paths, and rev-vdW-DF2 gave the structures and the adsorbates' harmonic vibrations. r²SCAN+rVV10, optB88-vdW and RPBE are single points on those. optB88-vdW is close kin to rev-vdW-DF2, so their agreement shows little. RPBE has no dispersion, and can leave a molecule unbound on those structures, which acts as a false barrier to its landing, so its kinetics means little for bulky precursors.", "network": "The steps were listed by rule: the loss of each ligand, the scissions of small fragments, chosen transfers of H and of ligands, and the ways to volatile products. A step outside that list may be faster. A metal complex or silane that any of our cycles doses is taken only in the pose in which it lands, even where a step makes it on the face. Some have a form that is lower by 0.2 to about 2 eV, so such a step can be far too slow. A larger ligand breaks down only by the one or two routes that a rough search with the learned potential PET-MAD found easiest, and takes H in one order. That choice matters: for one Ru precursor, adding other cycles' carbon fragments cut the growth 7 to 600 times, and the precursor's own deposition thousands of times. On a nitride the metal can also take one NH3, or a fragment of it, which may have fewer H as ligands leave. It keeps that while its other ligands leave in one assumed order. The metal and its N then join a nitride as at a kink, bare or with one adsorbed O, or in the further run with one halogen, and nitrides can grow in every run. No N bridges two adsorbed metal atoms, and the slab's own N can be bonded to, but leaves only by way of the solid. An amine or a hydrazine gives the metal N only by breaking on the face. For crowding, species with only N, H and the metal count as a co-reactant's, whichever reactant brought their N.", "rates": "Harmonic transition-state theory, on the adsorbates' own modes less a saddle's lowest, with those under 50 cm⁻¹ raised to that, and ideal gases with their full entropy. There's no tunnelling, and equivalent paths count once. Diffusion and a molecule's landing in its adsorbed state are assumed to have no barrier. An atom joins or leaves a solid, with no barrier, as a bare adatom. On a flat face a lone one usually lies well above the solid, so the last ligand may leave more easily at a real step or island. A metal atom can also do so with one of the face's O, as at a kink, and in a further run with one halogen. Either can give etching, which may or may not be real. Where DFT's layers of a compound film's own elements, or of Al or Zn, gather into islands, atoms also pass straight between those and the solids, which can speed etching as well as growth, though a step's values are a lone adatom's. Other atoms first have to leave theirs.", "simulation": "Our own mean-field rate equations, with 15 sites a nm² and nothing fitted to measurements, ran from the clean face for up to 100 cycles. Residues can go on building up for thousands, so even a growth that isn't marked as still changing may later fall, or stop. By-products never return, one with a metal, Si or B but no C or H leaves no faster than its vapour pressure in that functional allows (where it isn't also a reactant, and the calculated solids and 100 Pa of O2 can make it up; RPBE's is often many powers of ten above the others', and can give false etching), and the face keeps its structure. In a cycle, residues stay on top and block the face, and a solid that their chemical potentials favour is only noted. The precursor was also run by itself, on the steps that all its cycles on this face share, and once more with its metal's carbides, nitrides, oxides and phosphides free to grow and one atomic layer of the film within reach. Any carbon of its own can also become graphite, with no barrier, in a third such run, and in no other. In those three its own O, and its N except on a nitride, are crowded as its other fragments are. No other solid has a surface of its own, so the model can miss the growth of an oxide that ends a real window. The cycles ended sooner only where they repeated exactly, or were very slow to integrate. Any others are marked as still changing if their deposit varied by over 5% plus 0.005 atoms a nm² in the last 30, unless they swing. A swing's mean can depend on the time steps. The metal and each calculated compound of the film's two elements can grow, with no barrier to nucleation or to mixing, though a bare metal atom reaches a compound only through its pure solid, and one atomic layer of the earlier film can react in each cycle, or in the whole of a reactant's run by itself. Many windows rest on that depth. Bare foreign adatoms that are under 1e-20 a site name no solid, unless the face also holds islands of them, or bare carbon chains.", "crowding": "A fragment's binding weakens as in DFT's layers of it, or of one with the same two or more atoms other than H, and steeply beyond the densest, which a small cell can make too sharp for a large ligand. Any other, and NH3, is raised by the layer's spreading pressure times its van der Waals footprint, and if it's volatile by at most its binding. Any attraction in DFT's layers is left out, unless single atoms gather into islands. A gas with a calculated vapour pressure counts as volatile above 1e-4 Pa, a sharp switch that can itself start or stop the growth. Only this cycle's own layers lend their curves, so another cycle on this face may crowd the same fragment differently. A molecule that may lie on top of the layer takes almost no room, so one that evaporates slowly can pile up past a layer. A metal complex's saddle is raised as its reactants are, and any other by the mean of its two sides. There are no hydrogen bonds between unlike species, so NH3 and H2O are hindered too much. In 5678 of our rev-vdW-DF2 calculations of a fragment or a saddle in a layer of another, made after this rule was chosen, the mean rise was 0.52 eV, and 0.80 eV by this rule, whose mean error was 0.50 eV (77% of the rises' mean size). 40% of those layers were of O, CO, Cl or F, and 75% on pure metals. A full layer can jam, since a step's products need their whole size in it, which can give a false lack of growth. Growth can be very sensitive to those sizes: making one residue 7% smaller cut one cycle's a hundredfold, and giving fragments that differ only in H their own sizes, in place of one, moved some onsets by over 200 K, in several functionals alike. The model also assumes that H crowds only H, that bare metal atoms crowd only each other, that a co-reactant's own O, N, halogen, Si, B, Al or Zn species crowd only each other (but for O beside a halide or oxide precursor), and that all the rest crowd each other. In DFT's layers those groups do crowd each other. The assumption stands in for a real layer's defects and for reactions on top of it, so the groups' amounts can add up to more than a real face holds. One further run has a single group. Where a layer was calculated in two cells, and its lone fragment binds more strongly in the wider one than in the narrower, that gain is left out, as is any smaller repulsion."}, "checks_against_measurements": ["This model missed our pass mark against published processes (70% of each outcome right, and temperatures within 50 K, better than guessing their median and 75% in order). So did an earlier version, whose cases guided its changes. It ran at its own doses, on flat faces, and is fitted to no case, but wasn't built blind to any. Growth counted, self-limited or not, at any temperature that the paper tried, unless one foreign solid stayed favoured. The figures are rev-vdW-DF2's. Its new cases are too few for a pass. Of 6 processes that grew the metal, it grew it in 3, but all of those are just old cases with one more dose. In 6 that grew an oxide or a nitride, it grew no metal, but nothing else either. For 7 precursors, its temperatures of decomposition were a mean 219 K from the published ones (42% of the absolute temperature; +162 K with its sign), or 120 K (23%; +40 K) if their carbon can become graphite, against 85 K for guessing their median. Many of the published ones are only upper bounds, and one is disputed. On the old cases, which are no test of the changes, it grew the metal in 19 of the 24 that did (RPBE in 4, and rev-vdW-DF2 in 2 if every adsorbate crowds every other), and wrongly in 3 of the 11 that didn't. It was off by 78 K (16%; +58 K) in 18 lowest reported temperatures of growth, against 47 K for guessing, and by 267 K (50%; +255 K) in 8 of decomposition, or 126 K (24%; +37 K) with graphite, against 86 K. Temperatures outside 50 to 650 °C count as those ends, and without graphite 9 of the 15 precursors didn't decompose below 650 °C. Most of the processes that grew the metal burn the ligands of Ru, Rh or Ir, and none confirms the model's growth from a chloride, or of a silicide or an aluminide.", "The model also missed our pass mark on published processes for Co, Cu, Ni, Pt, W and four nitrides, with no silicide or aluminide among them. They were listed beforehand, but the model was then changed after runs on closely related cycles, and a few weren't calculated. In rev-vdW-DF2 it grew the metal in 13 of 15 that did (7 if every adsorbate crowds every other, and 4 in RPBE), though two of those were only a Cu precursor's own decomposition. The count stayed at 13 until more of nitrogen's steps were added, which made it 14, but that came after these results had been seen, so the gain is no test. It grew the metal in just 2 of 12 more that had been set aside as poorer tests. It grew a conducting nitride in 2 of 10 that did, and only from 450 °C. Of 28 that gave an oxide, another nitride or nothing, it wrongly grew the conductor in 11 (4 with that crowding), and nothing in 14. With O₂ or O₃ as the only co-reactant, all 12 processes of Co, Cu, Ni and W really gave oxides, but it gave the metal in 7. It was off by a mean 122 K (23% of the absolute temperature; +89 K with its sign) in 11 lowest reported temperatures of growth, most of all on the nitrides, against 79 K for guessing their median. In 11 temperatures of decomposition, many only bounds and none on Cu or Ni, it was off by 264 K (51%; +264 K), or 135 K (26%; +84 K) with graphite, against 66 K. Those figures count as 650 °C the 2 that didn't grow below that, and the 7 that didn't decompose (1 with graphite).", "Against the tabulated enthalpies of 26 whole reactions of 12 precursors (halides, carbonyls and RuO₄), for each molecule of precursor, the mean absolute error was 1.57 eV (47% of the mean size) in rev-vdW-DF2, 1.59 (47%) in r²SCAN+rVV10, 1.94 (57%) in optB88-vdW and 1.76 (52%) in RPBE. Every one was too far uphill in every method, so the methods' spread doesn't show this error. VASP repeated three of them in all but RPBE, and was a further 0.05 to 0.36 eV uphill (2% to 13% of the error). In rev-vdW-DF2, 93 differences between them of over 0.3 eV (5.1 on average) were 15% off, and 95% had the right sign. So rev-vdW-DF2 missed our pass mark (0.5 eV and 15%). For 3 that burn two precursors' ligands, the mean absolute error was 5.53 eV (8.9% of the mean size) in rev-vdW-DF2, 4.46 (7.1%) in r²SCAN+rVV10, 5.67 (9.1%) in optB88-vdW and 4.88 (7.8%) in RPBE. So rev-vdW-DF2 missed our pass mark (the same).", "Against 15 barriers of small molecules on Ru, Rh, Ir and NiAl, derived from measurements (three are those of functionals that match molecular beams, one of them RPBE), the mean absolute error was 0.41 eV (46% of the mean size) in rev-vdW-DF2, 0.50 (55%) in r²SCAN+rVV10, 0.35 (39%) in optB88-vdW and 0.16 (18%) in RPBE. On average rev-vdW-DF2 put the 7 from the gas 0.56 eV (77%) too low, the 5 splittings on the surface 0.29 eV (31%) too low and the 3 recombinations 0.28 eV (22%) too high. In rev-vdW-DF2, 29 differences between them of over 0.2 eV (0.87 on average) were 58% off, and 86% had the right sign. So rev-vdW-DF2 missed our pass mark (0.2 eV and 25%, with differences under 50% off and 85% right in sign). RPBE met it. Trends between faces are barely tested. No measured case had a halogen, a precursor or a large ligand, or was on Mo or a silicide.", "Against 9 binding energies of H, O and small molecules on Ru, Rh and Ir, derived from measurements, the mean absolute error was 0.33 eV (29% of the mean size) in rev-vdW-DF2, 0.49 (43%) in r²SCAN+rVV10, 0.33 (29%) in optB88-vdW and 0.29 (25%) in RPBE. In rev-vdW-DF2, all of them were too strong. RPBE's error is mostly that of NH₃ and two alkanes, which it binds too weakly or not at all. In rev-vdW-DF2, 7 differences between them of over 0.2 eV (0.61 on average) were 25% off, and 100% had the right sign. So rev-vdW-DF2 missed our pass mark (0.2 eV and 25%, with differences under 50% off and 85% right in sign). Trends between faces are barely tested. No measured case had a halogen, a precursor or a large ligand, or was on Mo or a compound."], "this_network": {"fragments": 102, "steps": {"with a saddle": 172, "with no saddle on their lowest proposed path": 4, "with an estimated top": 11, "dropped, since a fragment of theirs falls apart by itself": 1, "left out for want of a value": 1}, "layers": 14, "left_out": ["TaH2(NH2)Cp2* + H* → TaH(NH2)Cp2* + H2*"]}, "how_steps_are_given": "Each functional's list is the reaction energy and the barrier (electronic, in eV), and log10 of the rate constant per second at 200, 300 and 400 °C. All are for the bare face, and count from reactants that lie apart, so crowding changes them. A rate is the constant times each reactant's coverage, and a landing's is for one site at its dose's pressure. The bonds and the prefactor are rev-vdW-DF2's, and the prefactor goes with the electronic barrier at 300 °C. The lists of fastest steps rank only scissions, chosen transfers and desorption, and not additions or most other reverse steps, which may be faster.", "cycle": {"simulation": "rev-vdW-DF2's at 400 °C", "outcome": "no growth of TaN, with solid C favoured", "route": "A closed route for one unit of film, which doesn't run at any useful rate. It's pieced together from the commonest steps in any of that simulation's cycles, with a preference for taking up a co-reactant and for ordinary by-products.", "net": {"reaction": "TaH3Cp2(g) + (CH3)2NNH2(g) → TaN(s) + 5/3 CpH(g) + HN(CH3)2(g) + 2/3 C2H4(g) + 1/3 CH4(g)", "electronic energy, and free energy at 200, 300 and 400 °C with each gas at 1 bar, in eV": {"rev-vdW-DF2": [-2.6, -3.84, -4.11, -4.37], "r²SCAN+rVV10": [-2.61, -3.85, -4.12, -4.38], "optB88-vdW": [-2.73, -3.96, -4.23, -4.5], "RPBE": [-2.75, -3.99, -4.26, -4.52]}, "agreement": "The functionals agree on the sign at 300 °C, where they differ by up to 0.15 eV, or 4% of its mean size."}, "doses": [{"dose": "TaH3Cp2", "sum": "TaH3Cp2(g) + 1/3 C2* + N* → TaN(s) + 5/3 CpH(g) + 2/3 C2H4(g) + 1/3 CHCC*", "steps": [{"step": "TaH3Cp2(g) → TaH3Cp2*", "rev-vdW-DF2": [-3.49, 0.0, 3.7, 3.6, 3.6], "r²SCAN+rVV10": [-3.88, 0.0, 3.7, 3.6, 3.6], "optB88-vdW": [-3.59, 0.0, 3.7, 3.6, 3.6], "RPBE": [-1.39, 0.0, 3.7, 3.6, 3.6]}, {"step": "TaH3Cp2* → TaH2Cp2* + H*, with no saddle by assumption", "note": "Many starts of TaH3Cp2* fell apart as they relaxed on the learned potential PET-MAD, so the simulation lets it split and rejoin with no saddle, beside any path that has one. DFT didn't test that.", "reaction_energy_eV": {"rev-vdW-DF2": -1.28, "r²SCAN+rVV10": -1.4, "optB88-vdW": -1.2, "RPBE": -0.86}}, {"step": "TaH2Cp2* → TaH2(Cp)* + (Cp)*", "rev-vdW-DF2": [-1.3, 0.44, 8.8, 9.6, 10.2], "r²SCAN+rVV10": [-1.34, 0.57, 7.4, 8.5, 9.3], "optB88-vdW": [-1.29, 0.33, 10.0, 10.6, 11.1], "RPBE": [-1.53, 0.07, 12.8, 12.9, 13.0], "bonds_at_the_saddle": "Ta–C 3.27 Å", "log10_prefactor": 13.5}, {"step": "TaH2(Cp)* → TaH(Cp)* + H*", "rev-vdW-DF2": [-0.02, 0.66, 7.4, 8.4, 9.2], "r²SCAN+rVV10": [-0.01, 0.72, 6.8, 7.9, 8.8], "optB88-vdW": [-0.02, 0.69, 7.0, 8.2, 9.0], "RPBE": [0.01, 0.71, 6.8, 8.0, 8.8], "bonds_at_the_saddle": "Ta–H 2.63 Å", "log10_prefactor": 14.2}, {"step": "TaH(Cp)* → Ta(Cp)* + H*", "rev-vdW-DF2": [-0.08, 0.56, 8.0, 8.9, 9.6], "r²SCAN+rVV10": [-0.06, 0.6, 7.5, 8.5, 9.2], "optB88-vdW": [-0.04, 0.57, 7.8, 8.8, 9.5], "RPBE": [0.07, 0.56, 7.9, 8.9, 9.6], "bonds_at_the_saddle": "Ta–H 2.63 Å", "log10_prefactor": 13.8}, {"step": "Ta(Cp)* → Ta(cyclo[CCHCHCHCH])* + H*", "rev-vdW-DF2": [-0.44, 0.62, 7.0, 8.0, 8.7], "r²SCAN+rVV10": [-0.5, 0.66, 6.6, 7.7, 8.4], "optB88-vdW": [-0.4, 0.68, 6.4, 7.5, 8.3], "RPBE": [-0.2, 0.75, 5.7, 6.9, 7.7], "bonds_at_the_saddle": "C–H 1.51 Å", "log10_prefactor": 13.5}, {"step": "Ta(cyclo[CCHCHCHCH])* → Ta* + cyclo[CCHCHCHCH]*", "rev-vdW-DF2": [0.98, 2.51, -12.8, -8.2, -4.9], "r²SCAN+rVV10": [1.06, 2.64, -14.2, -9.4, -5.9], "optB88-vdW": [0.93, 2.4, -11.6, -7.2, -4.1], "RPBE": [1.26, 2.61, -13.9, -9.1, -5.7], "bonds_at_the_saddle": "Ta–C 3.62 Å", "log10_prefactor": 13.9}, {"step": "cyclo[CCHCHCHCH]* → cyclo[CCHCCHCH]* + H*", "times": "1/3", "rev-vdW-DF2": [0.22, 1.66, -2.9, -0.2, 1.7], "r²SCAN+rVV10": [0.23, 1.83, -4.7, -1.6, 0.5], "optB88-vdW": [0.24, 1.8, -4.3, -1.4, 0.8], "RPBE": [0.44, 1.89, -5.4, -2.2, 0.0], "bonds_at_the_saddle": "C–H 1.76 Å", "log10_prefactor": 14.4}, {"step": "cyclo[CCHCCHCH]* → CHCCHCHC*", "times": "1/3", "rev-vdW-DF2": [-0.22, 1.17, 1.7, 3.8, 5.3], "r²SCAN+rVV10": [-0.28, 1.26, 0.8, 3.0, 4.6], "optB88-vdW": [-0.3, 1.1, 2.4, 4.4, 5.8], "RPBE": [-0.4, 1.12, 2.2, 4.2, 5.6], "bonds_at_the_saddle": "C–C 2.26 Å", "log10_prefactor": 14.1}, {"step": "CHCCHCHC* → CHCCH* + CHC*", "times": "1/3", "rev-vdW-DF2": [-0.33, 1.01, 3.8, 5.6, 6.8], "r²SCAN+rVV10": [-0.35, 1.05, 3.4, 5.3, 6.6], "optB88-vdW": [-0.23, 1.03, 3.6, 5.4, 6.7], "RPBE": [-0.15, 1.11, 2.8, 4.8, 6.2], "bonds_at_the_saddle": "C–C 1.98 Å", "log10_prefactor": 14.5}, {"step": "CHCCH* → CHCC* + H*", "times": "1/3", "rev-vdW-DF2": [-0.18, 0.91, 5.7, 7.2, 8.2], "r²SCAN+rVV10": [-0.25, 0.87, 6.1, 7.5, 8.5], "optB88-vdW": [-0.32, 0.8, 6.9, 8.1, 9.0], "RPBE": [-0.21, 0.87, 6.1, 7.5, 8.5], "bonds_at_the_saddle": "C–H 1.63 Å", "log10_prefactor": 15.2}, {"step": "cyclo[CCHCHCHCH]* + H* → (Cp)*", "times": "2/3", "rev-vdW-DF2": [0.78, 1.57, -2.3, 0.5, 2.4], "r²SCAN+rVV10": [0.8, 1.63, -3.0, -0.1, 2.0], "optB88-vdW": [0.82, 1.6, -2.6, 0.2, 2.3], "RPBE": [0.88, 1.7, -3.7, -0.6, 1.5], "bonds_at_the_saddle": "C–H 1.72 Å", "log10_prefactor": 14.3}, {"step": "(Cp)* + H* → CpH*", "times": "5/3", "rev-vdW-DF2": [0.63, 1.95, -7.3, -3.6, -1.1], "r²SCAN+rVV10": [0.66, 2.04, -8.3, -4.5, -1.8], "optB88-vdW": [0.62, 1.92, -7.0, -3.4, -0.9], "RPBE": [0.47, 1.82, -5.9, -2.5, -0.1], "bonds_at_the_saddle": "C–H 1.52 Å", "log10_prefactor": 13.5}, {"step": "CpH* → CpH(g)", "times": "5/3", "rev-vdW-DF2": [2.67, 2.67, -9.7, -4.8, -1.3], "r²SCAN+rVV10": [3.07, 3.07, -13.9, -8.2, -4.3], "optB88-vdW": [2.64, 2.64, -9.3, -4.4, -1.1], "RPBE": [1.21, 1.21, 5.9, 8.1, 9.6], "log10_prefactor": 18.7}, {"step": "C2* + H* → CHC*", "times": "1/3", "rev-vdW-DF2": [0.42, 1.36, -0.8, 1.7, 3.4], "r²SCAN+rVV10": [0.46, 1.41, -1.4, 1.2, 3.0], "optB88-vdW": [0.46, 1.37, -0.9, 1.6, 3.3], "RPBE": [0.35, 1.34, -0.6, 1.8, 3.6], "bonds_at_the_saddle": "C–H 1.67 Å", "log10_prefactor": 13.6}, {"step": "CHC* + H* → CH2C*", "times": "2/3", "rev-vdW-DF2": [0.48, 1.1, 1.6, 3.6, 5.1], "r²SCAN+rVV10": [0.58, 1.14, 1.1, 3.2, 4.7], "optB88-vdW": [0.41, 1.08, 1.7, 3.7, 5.2], "RPBE": [0.18, 1.08, 1.7, 3.8, 5.2], "bonds_at_the_saddle": "C–H 1.67 Å", "log10_prefactor": 13.3}, {"step": "CH2C* + H* → CH2CH*", "times": "2/3", "rev-vdW-DF2": [0.39, 1.35, -0.5, 2.0, 3.7], "r²SCAN+rVV10": [0.27, 1.4, -1.1, 1.5, 3.3], "optB88-vdW": [0.46, 1.36, -0.6, 1.9, 3.6], "RPBE": [0.59, 1.42, -1.3, 1.3, 3.1], "bonds_at_the_saddle": "C–H 1.82 Å", "log10_prefactor": 13.8}, {"step": "CH2CH* + H* → C2H4*", "times": "2/3", "rev-vdW-DF2": [0.45, 1.19, 0.3, 2.6, 4.2], "r²SCAN+rVV10": [0.49, 1.31, -1.0, 1.6, 3.3], "optB88-vdW": [0.39, 1.14, 0.9, 3.1, 4.7], "RPBE": [0.17, 0.92, 3.2, 5.0, 6.3], "bonds_at_the_saddle": "C–H 1.40 Å", "log10_prefactor": 13.1}, {"step": "C2H4* → C2H4(g)", "times": "2/3", "rev-vdW-DF2": [2.06, 2.06, -4.9, -1.1, 1.5], "r²SCAN+rVV10": [2.36, 2.36, -8.1, -3.8, -0.8], "optB88-vdW": [2.05, 2.05, -4.8, -1.1, 1.5], "RPBE": [1.3, 1.3, 3.2, 5.5, 7.1], "log10_prefactor": 17.0}, {"step": "Ta* → Ta(s)", "reaction_energy_eV": {"rev-vdW-DF2": -1.59, "r²SCAN+rVV10": -1.78, "optB88-vdW": -1.56, "RPBE": -1.72}}, {"step": "Ta(s) + N* → TaN(s)", "reaction_energy_eV": {"rev-vdW-DF2": -1.08, "r²SCAN+rVV10": -1.16, "optB88-vdW": -1.04, "RPBE": -0.75}}]}, {"dose": "(CH3)2NNH2", "sum": "(CH3)2NNH2(g) + 1/3 CHCC* → HN(CH3)2(g) + 1/3 CH4(g) + 1/3 C2* + N*", "steps": [{"step": "(CH3)2NNH2(g) → (CH3)2NNH2*", "rev-vdW-DF2": [-2.06, 0.0, 5.0, 5.0, 4.9], "r²SCAN+rVV10": [-2.3, 0.0, 5.0, 5.0, 4.9], "optB88-vdW": [-2.14, 0.0, 5.0, 5.0, 4.9], "RPBE": [-0.9, 0.0, 5.0, 5.0, 4.9]}, {"step": "(CH3)2NNH2* → N(CH3)2* + NH2*", "rev-vdW-DF2": [-3.23, 0.32, 10.6, 11.2, 11.5], "r²SCAN+rVV10": [-3.41, 0.39, 9.9, 10.5, 11.0], "optB88-vdW": [-3.35, 0.28, 11.1, 11.5, 11.8], "RPBE": [-3.34, 0.32, 10.6, 11.1, 11.5], "bonds_at_the_saddle": "N–N 1.76 Å", "log10_prefactor": 14.0}, {"step": "CHCC* → C2* + CH*", "times": "1/3", "rev-vdW-DF2": [-0.74, 1.21, -0.8, 1.5, 3.0], "r²SCAN+rVV10": [-0.88, 1.27, -1.4, 0.9, 2.6], "optB88-vdW": [-0.73, 1.31, -1.9, 0.5, 2.2], "RPBE": [-0.65, 1.3, -1.7, 0.7, 2.3], "bonds_at_the_saddle": "C–C 2.06 Å", "log10_prefactor": 12.1}, {"step": "NH2* → NH* + H*", "rev-vdW-DF2": [-0.64, 1.0, 4.3, 5.8, 6.9], "r²SCAN+rVV10": [-0.66, 1.03, 3.9, 5.5, 6.7], "optB88-vdW": [-0.66, 1.06, 3.6, 5.3, 6.5], "RPBE": [-0.55, 1.1, 3.2, 4.9, 6.2], "bonds_at_the_saddle": "N–H 1.44 Å", "log10_prefactor": 14.6}, {"step": "NH* → H* + N*", "rev-vdW-DF2": [-0.04, 1.58, -2.6, 0.1, 2.0], "r²SCAN+rVV10": [-0.03, 1.64, -3.1, -0.3, 1.6], "optB88-vdW": [-0.07, 1.62, -3.0, -0.2, 1.8], "RPBE": [-0.02, 1.62, -2.9, -0.2, 1.8], "bonds_at_the_saddle": "N–H 1.46 Å", "log10_prefactor": 14.1}, {"step": "N(CH3)2* + H* → HN(CH3)2*", "rev-vdW-DF2": [0.88, 1.7, -4.5, -1.4, 0.8], "r²SCAN+rVV10": [0.93, 1.8, -5.6, -2.3, 0.0], "optB88-vdW": [0.91, 1.77, -5.3, -2.0, 0.3], "RPBE": [0.75, 1.64, -3.9, -0.9, 1.3], "bonds_at_the_saddle": "N–H 1.40 Å", "log10_prefactor": 13.6}, {"step": "HN(CH3)2* → HN(CH3)2(g)", "rev-vdW-DF2": [1.92, 1.92, -2.6, 0.8, 3.1], "r²SCAN+rVV10": [2.09, 2.09, -4.4, -0.7, 1.8], "optB88-vdW": [2.0, 2.0, -3.4, 0.0, 2.5], "RPBE": [1.12, 1.12, 6.0, 7.8, 9.1], "log10_prefactor": 17.7}, {"step": "CH* + H* → CH2*", "times": "1/3", "rev-vdW-DF2": [0.75, 1.12, 1.4, 3.5, 4.9], "r²SCAN+rVV10": [0.84, 1.21, 0.4, 2.7, 4.2], "optB88-vdW": [0.77, 1.13, 1.2, 3.4, 4.8], "RPBE": [0.71, 1.09, 1.7, 3.7, 5.1], "bonds_at_the_saddle": "C–H 1.66 Å", "log10_prefactor": 13.3}, {"step": "CH2* + H* → CH3*", "times": "1/3", "rev-vdW-DF2": [0.65, 1.2, 0.2, 2.4, 4.0], "r²SCAN+rVV10": [0.64, 1.21, 0.0, 2.3, 3.9], "optB88-vdW": [0.59, 1.21, 0.1, 2.4, 4.0], "RPBE": [0.4, 1.12, 1.0, 3.1, 4.6], "bonds_at_the_saddle": "C–H 1.47 Å", "log10_prefactor": 13.0}, {"step": "CH3* + H* → CH4*", "times": "1/3", "rev-vdW-DF2": [0.82, 1.14, 0.9, 3.0, 4.5], "r²SCAN+rVV10": [0.89, 1.2, 0.2, 2.5, 4.0], "optB88-vdW": [0.85, 1.21, 0.1, 2.4, 4.0], "RPBE": [0.73, 1.13, 1.0, 3.1, 4.6], "bonds_at_the_saddle": "C–H 1.44 Å", "log10_prefactor": 13.0}, {"step": "CH4* → CH4(g)", "times": "1/3", "rev-vdW-DF2": [0.44, 0.44, 10.2, 10.8, 11.2], "r²SCAN+rVV10": [9.0, 9.9, 10.4], "optB88-vdW": [0.46, 0.46, 9.9, 10.6, 11.1], "RPBE": [0.02, 0.02, 13.0, 13.1, 13.1], "log10_prefactor": 14.6}]}]}, "competing_reactions": {"fastest_steps_of_each_reactant_and_ligand": {"TaH3Cp2*": [{"step": "TaH3Cp2* → TaH2Cp2* + H*, with no saddle by assumption", "values": "as above"}, {"step": "TaH3Cp2* → TaH2Cp2* + H*", "note": "Its top isn't a converged saddle, but is held where a learned potential's was.", "rev-vdW-DF2": [-1.28, 0.35, 9.8, 10.2, 10.5], "r²SCAN+rVV10": [-1.4, 0.32, 10.1, 10.5, 10.8], "optB88-vdW": [-1.2, 0.4, 9.1, 9.7, 10.1], "RPBE": [-0.86, 0.48, 8.3, 9.0, 9.5], "log10_prefactor": 13.2}, {"step": "TaH3Cp2* → TaH3(Cp)* + (Cp)*", "rev-vdW-DF2": [-2.09, 8.4, 9.3, 10.0], "r²SCAN+rVV10": [-2.21, 0.58, 8.0, 9.0, 9.7], "optB88-vdW": [-1.98, 0.52, 8.7, 9.5, 10.1], "RPBE": [-1.85, 0.49, 9.0, 9.8, 10.4], "bonds_at_the_saddle": "Ta–C 3.19 Å", "log10_prefactor": 14.1}, {"step": "TaH3Cp2* → TaH3Cp2(g)", "rev-vdW-DF2": [3.49, 3.49, -19.0, -12.5, -8.0], "r²SCAN+rVV10": [3.88, 3.88, -23.1, -15.9, -10.8], "optB88-vdW": [3.59, 3.59, -20.0, -13.3, -8.7], "RPBE": [1.39, 1.39, 3.3, 5.9, 7.8], "log10_prefactor": 18.2}], "(CH3)2NNH2*": [{"step": "(CH3)2NNH2* → N(CH3)2* + NH2*", "values": "as above"}, {"step": "(CH3)2NNH2* → CH3N(CH3)NH* + H*", "rev-vdW-DF2": [-1.43, 0.42, 9.9, 10.5, 10.8], "r²SCAN+rVV10": [-1.53, 0.43, 9.8, 10.4, 10.7], "optB88-vdW": [-1.44, 0.44, 9.7, 10.2, 10.6], "RPBE": [-1.14, 0.44, 9.7, 10.2, 10.6], "bonds_at_the_saddle": "N–H 1.35 Å", "log10_prefactor": 14.1}, {"step": "(CH3)2NNH2* → (CH3)2NNH2(g)", "rev-vdW-DF2": [2.06, 2.06, -3.0, 0.6, 3.1], "r²SCAN+rVV10": [2.3, 2.3, -5.5, -1.5, 1.3], "optB88-vdW": [2.14, 2.14, -3.9, -0.1, 2.5], "RPBE": [0.9, 0.9, 9.3, 10.8, 11.8], "log10_prefactor": 18.7}], "(Cp)*": [{"step": "(Cp)* → cyclo[CCHCHCHCH]* + H*", "rev-vdW-DF2": [-0.78, 0.79, 6.0, 7.3, 8.2], "r²SCAN+rVV10": [-0.8, 0.83, 5.5, 6.9, 7.9], "optB88-vdW": [-0.82, 0.78, 6.1, 7.3, 8.2], "RPBE": [-0.88, 0.81, 5.7, 7.1, 8.0], "bonds_at_the_saddle": "C–H 1.72 Å", "log10_prefactor": 14.2}]}, "the_precursor_alone": {"about": "One dose and purge of the precursor on the clean face at 400 °C, in rev-vdW-DF2's simulation.", "gases_given_off_less_taken_up_per_nm2": {"H2(g)": 7.2, "TaH3Cp2(g)": -1.9, "C2H2(g)": 0.3}, "left_on_each_nm2": {"CHCC*": 1.9, "Ta(cyclo[CCHCHCHCH])*": 1.9, "C2*": 1.6}, "doubt": "For its gases to leave at 400 °C, the model's crowding has to weaken their binding: C2H2's by at least 1.2 eV. On a real face they may stay, or react in another way.", "one_of_its_routes": "TaH3Cp2(g) → Ta(cyclo[CCHCHCHCH])* + CHCC* + 4 H2(g) + C2*", "steps": [{"step": "TaH3Cp2(g) → TaH3Cp2*", "values": "as above"}, {"step": "TaH3Cp2* → TaH2Cp2* + H*, with no saddle by assumption", "values": "as above"}, {"step": "TaH2Cp2* → TaHCp2* + H*", "rev-vdW-DF2": [-0.66, 0.25, 11.6, 11.9, 12.2], "r²SCAN+rVV10": [-0.67, 0.28, 11.3, 11.6, 11.9], "optB88-vdW": [-0.63, 0.28, 11.3, 11.7, 11.9], "RPBE": [-0.59, 0.24, 11.7, 12.0, 12.2], "bonds_at_the_saddle": "Ta–H 2.47 Å", "log10_prefactor": 14.1}, {"step": "TaHCp2* → TaCp2* + H*", "rev-vdW-DF2": [-0.6, 0.48, 8.8, 9.6, 10.2], "r²SCAN+rVV10": [-0.52, 0.51, 8.4, 9.3, 9.9], "optB88-vdW": [-0.51, 0.5, 8.5, 9.4, 10.0], "RPBE": [-0.61, 0.5, 8.5, 9.4, 10.0], "bonds_at_the_saddle": "Ta–H 2.59 Å", "log10_prefactor": 13.8}, {"step": "TaCp2* → Ta(cyclo[CCHCHCHCH])(Cp)* + H*", "rev-vdW-DF2": [-1.16, 0.57, 9.7, 10.5, 11.1], "r²SCAN+rVV10": [-1.25, 0.53, 10.1, 10.8, 11.3], "optB88-vdW": [-1.2, 0.55, 9.9, 10.7, 11.2], "RPBE": [-1.03, 0.65, 8.8, 9.7, 10.4], "bonds_at_the_saddle": "C–H 1.30 Å", "log10_prefactor": 15.5}, {"step": "Ta(cyclo[CCHCHCHCH])(Cp)* → Ta(Cp)* + cyclo[CCHCHCHCH]*", "rev-vdW-DF2": [0.24, 1.69, -4.4, -1.2, 1.1], "r²SCAN+rVV10": [0.24, 1.82, -5.8, -2.4, 0.1], "optB88-vdW": [0.18, 1.57, -3.1, -0.2, 1.9], "RPBE": [-0.1, 1.31, -0.4, 2.1, 3.8], "bonds_at_the_saddle": "Ta–C 2.79 Å", "log10_prefactor": 13.6}, {"step": "Ta(Cp)* → Ta(cyclo[CCHCHCHCH])* + H*", "values": "as above"}, {"step": "cyclo[CCHCHCHCH]* → cyclo[CCHCCHCH]* + H*", "values": "as above"}, {"step": "cyclo[CCHCCHCH]* → CHCCHCHC*", "values": "as above"}, {"step": "CHCCHCHC* → CHCCH* + CHC*", "values": "as above"}, {"step": "CHCCH* → CHCC* + H*", "values": "as above"}, {"step": "CHC* → C2* + H*", "rev-vdW-DF2": [-0.42, 0.94, 4.3, 5.9, 7.0], "r²SCAN+rVV10": [-0.46, 0.95, 4.2, 5.8, 6.9], "optB88-vdW": [-0.46, 0.91, 4.6, 6.1, 7.2], "RPBE": [-0.35, 0.98, 3.8, 5.5, 6.7], "bonds_at_the_saddle": "C–H 1.67 Å", "log10_prefactor": 14.1}, {"step": "2 H* → H2(g)", "times": "4", "note": "No minimum was found for H2*, whose pieces stand for it.", "rev-vdW-DF2": [1.92, 1.92, -4.5, -1.0, 1.4], "r²SCAN+rVV10": [2.09, 2.09, -6.3, -2.5, 0.2], "optB88-vdW": [1.9, 1.9, -4.3, -0.9, 1.6], "RPBE": [1.61, 1.61, -1.2, 1.7, 3.8], "log10_prefactor": 15.9}]}, "by_thermodynamics": {"about": "Each reactant's most favourable overall reaction by itself or with the film, whatever its rate, among the calculated solids and this network's gases, by rev-vdW-DF2's free energy at 300 °C.", "TaH3Cp2": {"reaction": "TaH3Cp2(g) → TaC(s) + 23/4 C(s) + 13/4 CH4(g)", "electronic energy, and free energy at 200, 300 and 400 °C with each gas at 1 bar, in eV": {"rev-vdW-DF2": [-5.56, -6.83, -7.1, -7.36], "r²SCAN+rVV10": [-5.74, -7.01, -7.28, -7.54], "optB88-vdW": [-5.63, -6.89, -7.16, -7.42], "RPBE": [-4.81, -6.08, -6.35, -6.61]}, "agreement": "The functionals agree on the sign at 300 °C, where they differ by up to 0.93 eV, or 13% of its mean size."}, "(CH3)2NNH2": {"reaction": "10 TaN(s) + (CH3)2NNH2(g) → 2 Ta5N6(s) + 2 CH4(g)", "electronic energy, and free energy at 200, 300 and 400 °C with each gas at 1 bar, in eV": {"rev-vdW-DF2": [-3.41, -4.39, -4.54, -4.68], "r²SCAN+rVV10": [-3.51, -4.49, -4.64, -4.78], "optB88-vdW": [-3.68, -4.66, -4.81, -4.95], "RPBE": [-3.08, -4.06, -4.2, -4.35]}, "agreement": "The functionals agree on the sign at 300 °C, where they differ by up to 0.61 eV, or 13% of its mean size."}}, "decomposition_in_the_gas": {"method": "Single points in Gaussian bases in our DFT code, on PBE0-D3(BJ) structures, for the single steps that a search with the learned potential OrbMol-v2 found likeliest. Saddles have transition-state theory's rates, and bonds that break without one a ceiling, from rejoining at every collision. The rates are for 10 Pa of the vapour in 100 Pa of N2, and are forward ones alone, so less is lost where the products rejoin. Surfaces, chains and routes of several steps aren't counted, and can be far faster. Against 5 measured rates of silanes' and aluminium alkyls' eliminations at high pressure, the rates were off by a mean factor of 18.1 in ωB97M-V, 19.8 in PBE0-D3(BJ) and 86.0 in r²SCAN-D4. As free-energy barriers, in ωB97M-V, 8 differences between them of over 0.2 eV (0.68 on average) were 29% off, and 100% had the right sign. So ωB97M-V missed our pass mark (tenfold, with differences under 50% off and 85% right in sign). No transition metal's rate was checked, nor the slowing at low pressure. These rates aren't in the simulation.", "TaH3Cp2": {"fastest_at_400_°C": "TaH3Cp2 → TaHCp2 + H2", "doubts": ["Some of these results are doubtful; see the notes after them."], "log10 of a ceiling on the calculated channels' forward rate per second at 200, 300 and 400 °C": {"ωB97M-V": [4.0, 5.8, 6.4], "PBE0-D3(BJ)": [3.6, 5.7, 6.4], "r²SCAN-D4": [3.8, 5.7, 6.4], "ωB97M(2)": [2.4, 5.0, 6.2], "CCSD(T)": [3.4, 5.6, 6.4]}, "notes_on_the_results": {"doubts": ["The fastest channel, TaH3Cp2 → TaHCp2 + H2, needs a change of spin, so its real rate may be lower by many powers of ten."]}}, "(CH3)2NNH2": {"fastest_at_400_°C": "(CH3)2NNH2 → N(CH3)2 + NH2", "log10 of a ceiling on the calculated channels' forward rate per second at 200, 300 and 400 °C": {"ωB97M-V": [-9.6, -4.9, -1.7], "PBE0-D3(BJ)": [-8.5, -4.0, -1.1], "r²SCAN-D4": [-6.3, -2.5, 0.1], "ωB97M(2)": [-10.2, -5.3, -2.0], "CCSD(T)": [-9.4, -4.7, -1.6]}}}}, "simulated_growth": {"about": "Simulated every 25 °C. Growth is the metal's atoms a nm² in the last cycle, and counts from 0.15. It's unlimited, as in chemical vapour deposition, if it's over 30 or if a dose of the precursor by itself still deposits over a quarter as much after 200 to 1,900 s of it, on the shared steps, which lack any traps or routes that this cycle's add. That deposit may then still be changing, by tenfold or more. What one reactant deposits otherwise is named at about that share, and etching is a net loss of the metal. Such rates assume an endless supply of gas. Self-limited growth needn't be saturated, since the cycle may clear the residues that stop a reactant by itself. A window is where growth is self-limited, the metal's share of the deposit is within 9 at.% of the film's, the precursor doesn't go on depositing with its residues, and no foreign solid is named. One is named only if it's favoured at the end of every dose (in unlimited growth, of the precursor's), among the elements and the incomplete set of compounds, nearly all binary, that were calculated. The face also has to hold over one atom a nm² of each of its foreign elements, even if only in whole ligands, so a solid may be favoured within a window too. Of several, the one that gains most for each of its atoms is named, though another may be more stable. All four functionals put every checked deposition from a halide, a carbonyl or RuO4 too far uphill, by about half of its enthalpy's mean size, so a lack of growth, or etching, may be false even where they agree.", "doubt": "On a nitride the model has only some of the states through which a real cycle may run, and the metal has to lose its halogens and organic ligands before it joins the film. That can decide the outcome, so a lack of growth may be false. As the precursor lands, a ligand already lets go of much of its hold on the metal, so its binding includes that, and its first barriers aren't those of the whole molecule. Whether a search finds such a form is partly chance, and can make similar precursors' binding differ by over 2 eV. The precursor's carbon has no sink in the model's main runs, so any that stays shuts the face, and limits the growth by assumption. A lack of deposition by the precursor alone, or a window's upper end, is therefore no sign that it's stable. In the other limit, if its carbon can also become graphite with no barrier, which may be too easy, the precursor alone first goes on depositing at 650 °C in rev-vdW-DF2. Only bare C atoms and chains become graphite, so any other fragments can jam the face, and delay that by over 100 K.", "rev-vdW-DF2": {"outcomes": {"50 to 125 °C": "no growth of TaN", "150 to 650 °C": "no growth of TaN, with solid C favoured"}, "°C": [100, 150, 200, 250, 300, 350, 400], "Ta in a cycle": [0, 0, 0, 0, 0, 0, 0], "N in a cycle": [0, 0, 0, 0, 0, 0, 0], "Ta from the precursor alone, with no sink for its carbon": [0, 0, 0, 0, 0, 0, 0], "Ta from the precursor alone, if its residues can form solids, and its carbon graphite, with no barrier": [0, 0, 0, 0, 0, 0, 0], "still_changing_in_the_last_cycle": "475 °C", "C left in broken ligands by its first dose": [9.4, 9.5, 9.6, 9.8, 12, 18, 18], "at_400_°C_where_the_cycles_give_no_growth": {"left_on_each_nm2": {"CHCC*": 2.8, "N*": 2.4, "Ta(cyclo[CCHCHCHCH])*": 1.8, "C2*": 0.47}, "most_limiting_step": "Ta(cyclo[CCHCHCHCH])* → Ta* + cyclo[CCHCHCHCH]*, in the dose and purge of (CH3)2NNH2. Its barrier on the bare face is 2.51 eV. Made ten times faster both ways, it raises the growth a few cycles later from 0.00051 to 0.005, the most of 21 tried that pile up no residue. Over the last 20 of 200 more cycles the mean growth is 0.003 with that haste, and 0.00048 without. It makes a bare adatom, which real growth may not need."}}, "r²SCAN+rVV10": {"outcomes": {"50 to 150 °C": "no growth of TaN", "175 to 650 °C": "no growth of TaN, with solid C favoured"}, "°C": [100, 150, 200, 250, 300, 350, 400], "Ta in a cycle": [0, 0, 0, 0, 0, 0, 0], "N in a cycle": [0, 0, 0, 0, 0, 0, 0], "Ta from the precursor alone, with no sink for its carbon": [0, 0, 0, 0, 0, 0, 0], "Ta from the precursor alone, if its residues can form solids, and its carbon graphite, with no barrier": [0, 0, 0, 0, 0, 0, 0], "still_changing_in_the_last_cycle": "500 to 525 °C", "C left in broken ligands by its first dose": [9.4, 9.4, 9.5, 9.5, 9.8, 13, 18], "at_400_°C_where_the_cycles_give_no_growth": {"left_on_each_nm2": {"CHCC*": 2.9, "Ta(cyclo[CCHCHCHCH])*": 1.9, "N*": 1.2, "C2*": 0.15}, "most_limiting_step": "Ta(cyclo[CCHCHCHCH])* → Ta* + cyclo[CCHCHCHCH]*, in the dose and purge of (CH3)2NNH2. Its barrier on the bare face is 2.64 eV. Made ten times faster both ways, it raises the growth a few cycles later from 5e-05 to 0.00049, the most of 19 tried that pile up no residue. Over the last 20 of 200 more cycles the mean growth is 0.00047 with that haste, and 4.9e-05 without. It makes a bare adatom, which real growth may not need."}}, "optB88-vdW": {"outcomes": {"50 to 125 °C": "no growth of TaN", "150 to 650 °C": "no growth of TaN, with solid C favoured"}, "°C": [100, 150, 200, 250, 300, 350, 400], "Ta in a cycle": [0, 0, 0, 0, 0, 0, 0], "N in a cycle": [0, 0, 0, 0, 0, 0, 0], "Ta from the precursor alone, with no sink for its carbon": [0, 0, 0, 0, 0, 0, 0], "Ta from the precursor alone, if its residues can form solids, and its carbon graphite, with no barrier": [0, 0, 0, 0, 0, 0, 0], "still_changing_in_the_last_cycle": "400 and 600 °C", "C left in broken ligands by its first dose": [9.4, 10, 10, 12, 17, 19, 19], "at_400_°C_where_the_cycles_give_no_growth": {"left_on_each_nm2": {"N*": 3.6, "CHCC*": 2.8, "Ta(cyclo[CCHCHCHCH])*": 1.6, "C2*": 1.1}, "most_limiting_step": "None was confirmed. Making Ta(cyclo[CCHCHCHCH])* → Ta* + cyclo[CCHCHCHCH]* ten times faster both ways raises the growth a few cycles later from 0.0029 to 0.025, the most of 21 tried that pile up no residue, but that gain fades. Over the last 20 of 200 more cycles the mean growth is 0.00091 with that haste, and 0.0021 without. No other step was followed so long."}}, "RPBE": {"outcomes": {"50 to 100 °C": "no growth of TaN", "125 to 650 °C": "no growth of TaN, with solid C favoured"}, "°C": [100, 150, 200, 250, 300, 350, 400], "Ta in a cycle": [0, 0, 0, 0, 0, 0, 0], "N in a cycle": [0, 0, 0, 0, 0, 0, 0], "Ta from the precursor alone, with no sink for its carbon": [0, 0, 0, 0, 0, 0, 0], "Ta from the precursor alone, if its residues can form solids, and its carbon graphite, with no barrier": [0, 0, 0, 0, 0, 0, 0], "where_the_film_loses_almost_only_N,_which_can't_last": "600 °C", "C left in broken ligands by its first dose": [8.9, 9.3, 9.4, 9.6, 11, 12, 16], "at_400_°C_where_the_cycles_give_no_growth": {"left_on_each_nm2": {"CHCC*": 1.8, "C2*": 1.8, "Ta(cyclo[CCHCHCHCH])*": 1.8, "N*": 0.45}, "most_limiting_step": "Ta(cyclo[CCHCHCHCH])* → Ta* + cyclo[CCHCHCHCH]*, in the dose and purge of (CH3)2NNH2. Its barrier on the bare face is 2.61 eV. Made ten times faster both ways, it raises the growth a few cycles later from 8.2e-05 to 0.00081, the most of 9 tried that pile up no residue. Over the last 20 of 200 more cycles the mean growth is 0.00075 with that haste, and 8.1e-05 without. It makes a bare adatom, which real growth may not need."}}, "rev-vdW-DF2, if every adsorbate crowds every other": {"50 to 200 °C": "no growth of TaN", "225 to 500 °C": "no growth of TaN, with solid C favoured", "525 to 600 °C": "no growth of TaN, with solid TaC favoured", "625 to 650 °C": "no growth of TaN, with solid C favoured"}}, "one_simulated_cycle": {"about": "Cycle 100 of rev-vdW-DF2's simulation at 400 °C, on each nm². Only the largest amounts are given.", "doses": [{"dose": "TaH3Cp2", "gases_given_off_less_taken_up": {}, "left_after_its_purge": {"CHCC*": 2.8, "N*": 2.4, "Ta(cyclo[CCHCHCHCH])*": 1.8, "C2*": 0.47}, "change_in_solids": {}}, {"dose": "(CH3)2NNH2", "gases_given_off_less_taken_up": {"H2(g)": 0.012, "(CH3)2NNH2(g)": -0.0092, "CH3NCH2(g)": 0.0086}, "left_after_its_purge": {"CHCC*": 2.8, "N*": 2.4, "Ta(cyclo[CCHCHCHCH])*": 1.8, "C2*": 0.47}, "change_in_solids": {}}], "atoms_still_piling_up_in_each_cycle": {"N": 0.0086}}, "simulated_window_up_to_400_°C": {"rev-vdW-DF2": "none", "r²SCAN+rVV10": "none", "optB88-vdW": "none", "RPBE": "none", "agreement": "No functional has one.", "rev-vdW-DF2, if every adsorbate crowds every other": "none", "rev-vdW-DF2, if the steps whose tops weren't found have no barrier": "none"}}